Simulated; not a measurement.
{"formula": "Ag2Al2Se3S", "space_group": "C2", "property": "spin–orbit splittings at the band edges", "method": {"name": "r²SCAN with spin–orbit coupling", "program": "dft", "known_error": "In our tests on 11 semiconductors with no atom heavier than tellurium, r²SCAN's split-off energies were typically 5% under the measured ones (in Carrier and Wei, arXiv:cond-mat/0403409), while its gaps are usually too narrow, and its spin splittings have had only one test against measurement (Sakano et al., arXiv:1205.3005)."}, "notes": ["The bands, and so the gap, were made self-consistent with spin–orbit coupling, with no atom moved.", "Coordinates of k are in the reciprocal axes of the conventional cell.", "The remaining notes are on the crystal's structure and ground state.", "r²SCAN puts Cu's and Ag's filled d levels too high, so such a compound's gap is typically 0.6 to 1.1 eV too narrow, and can close."], "structure": {"cell": {"a": 12.224, "b": 5.982, "c": 5.884, "beta": 118.28}, "sites": [["Ag", "4c", 0.1159, 0, 0.842], ["Al", "4c", 0.1233, 0.4893, 0.3776], ["Se", "2a", 0, 0.707, 0], ["Se", "4c", 0.2539, 0.7352, 0.7203], ["S", "2b", 0, 0.2961, 0.5]], "relaxed_in": "r²SCAN", "starting_structure": "a calculated one from the Open Quantum Materials Database"}, "values": {"r²SCAN_gap_without_the_coupling_eV": 1.96, "r²SCAN_gap_with_the_coupling_eV": 1.94, "valence_top_at": "near k = (0.07, 0, −0.05)", "conduction_bottom_at": "Γ", "valence_spin_splitting_meV": 25, "valence_spin_splitting_coefficient_α_eV_Å": 0.27, "conduction_spin_splitting_meV": 0, "conduction_spin_splitting_coefficient_α_eV_Å": "under 0.05"}, "ground_state": {"method": "r²SCAN", "program": "dft", "energy_above_hull_meV_per_atom": 3, "magnetic_order": "none"}, "notes_on_the_results": {"notes": ["Without the coupling, neither edge is a threefold level that lies clear of the other bands, so no split-off energy is given.", "Spins at the valence edge: the band's two branches lie 25 meV apart. The edge lies 0.052 Å⁻¹ from Γ, where time reversal makes them meet, and 5.9 meV higher than the band there. Near Γ they part by 2αk, with a linear coefficient α of 0.27 eV Å roughly across [3 0 2] and next to nothing along it. The spins turn the opposite way to k as k goes round the point, in Dresselhaus's pattern. Their component along any one axis makes up at most 53% of their squared length, with each direction of k weighted by its splitting squared.", "Spins at the conduction edge: the band's two branches lie within 1 meV of each other. Near Γ they have no splitting that is linear in k, or one with a coefficient under 0.05 eV Å."]}, "run_times": {"this_property": ["r²SCAN+SOC single point with band energies (8 atoms, 60 k-points, with a search for the band edges): 92 s on 16 vCPUs (AMD EPYC)."]}}